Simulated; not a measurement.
{"formula": "Fe3Co3Ni2", "space_group": "Immm", "property": "magnetocrystalline anisotropy and orbital moments", "method": {"name": "r²SCAN with spin–orbit coupling, in the projected form, by second variation, summed by tetrahedra", "program": "dft", "known_error": "On 20 ferromagnetic metals in our tests, given their measured structures and orders, it had the measured easy direction for 16 and the anisotropy constant within a factor of two for 10, but another order can reverse its sign. r²SCAN has no unique form for spins that can tilt. On 60 random magnets with small cells, in the DFT code but with smearing, older PAW data and coarser k-meshes, the spin–orbit part in its multicollinear form, which we trust less, differed from the projected form's by a median of 21%, and had the other sign for 6. In the projected form, second variation came within 10% of self-consistent runs for 56 of the 58 of those that had both."}, "notes": ["The anisotropy field is 2K/M, the magnetic hardness is √(K/μ₀M²), and the bound on the energy product is for a coercivity as large as that field.", "The anisotropy is for 0 K, and includes the dipolar energy. We haven't tested the orbital moments against measurements.", "An element's sites are numbered as they come in the structure.", "The remaining notes are on the crystal's structure and ground state.", "r²SCAN puts the magnetic metals Cr, Fe and Co too low in energy beside many of their compounds, so one that has been made can seem unstable, most of all where that element is among its competing phases.", "r²SCAN can give a metal moments that are too large, or that the real one lacks, and can choose the wrong order."], "caution": "Some of these results are doubtful; see the notes after them.", "structure": {"cell": {"a": 2.901, "b": 3.95, "c": 15.655}, "sites": [["Fe", "2a", 0, 0, 0], ["Fe", "4j", 0.5, 0, 0.3724], ["Co", "2c", 0.5, 0.5, 0], ["Co", "4j", 0.5, 0, 0.126], ["Ni", "4i", 0, 0, 0.2509]], "relaxed_in": "r²SCAN", "starting_structure": "a calculated one from the Alexandria database"}, "values": {"anisotropy_constant_MJ_per_m3": 0.088, "anisotropy_energy_meV_per_magnetic_atom": 0.0061, "easy_axis": "b", "hard_axis": "a", "direction_is_clear_of_the_k_point_error": true, "anisotropy_field_T": 0.11, "magnetic_hardness_parameter": 0.16, "bound_on_the_energy_product_kJ_per_m3": 166, "spin_magnetisation_T": 2.03, "orbital_moments_μB": {"spins along b": {"Fe1": 0.049, "Fe2": 0.051, "Co1": 0.061, "Co2": 0.06, "Ni": 0.046}, "spins along c": {"Fe1": 0.048, "Fe2": 0.05, "Co1": 0.063, "Co2": 0.065, "Ni": 0.043}}}, "ground_state": {"method": "r²SCAN", "program": "dft", "energy_above_hull_meV_per_atom": 38, "magnetic_order": "ferromagnetic"}, "notes_on_the_results": {"notes": ["Spin–orbit coupling is added to the collinear state by second variation. In r²SCAN the spin moments within atomic spheres are Fe1 3.05, Fe2 3.07, Co1 1.92, Co2 1.93, Ni 0.77 μB. The magnetic atoms are taken to be those of Fe1, Fe2, Co1, Co2 and Ni.", "The easiest direction is b. Spins along c cost 0.0061 meV per magnetic atom more, and along a, the hardest, 0.0116. The barrier between the first two is K = 0.088 MJ/m³, to within about 0.032 from the k-points and how they are summed.", "In meV per magnetic atom, the energy along c less that along b is made of −0.0059 from spin–orbit coupling in second variation with smearing, −0.0004 from removing the smearing and +0.0124 from the dipolar fields between the atoms (without a sample's shape). Half the change in each element's spin–orbit energy is Fe +0.0212, Co −0.0239, Ni −0.0030. That splits what two elements cause together equally between them, and would add up to the first part if second order were exact.", "Orbital moments are means over a site's atoms, projected on orthogonalised (Löwdin) atomic orbitals, in second variation, and positive where parallel to the atom's spin.", "The elements' parts nearly cancel, so second variation may be far off a self-consistent result.", "The dipolar part is summed over the spin density of the run without spin–orbit coupling. It leaves out each atom's field on itself, taking an atom to be all the points that lie nearest to it.", "In its projected form, r²SCAN sees the spin density only along the direction that is being tested, so a tilt of the spins away from that direction has no exchange field.", "The finest k-mesh has 4,096 points. The directions' energies are summed on it by tetrahedra, which have no smearing but converge more slowly with the k-mesh. The density, the spin and orbital moments and the elements' shares have a Gaussian smearing of 0.1 eV. The PAW data and the cutoff, of 561 eV, are the defaults of the DFT code."]}, "run_times": {"this_property": ["r²SCAN single point (8 atoms, 512 k-points, spin-polarised): 49 s on 4 vCPUs (Intel Xeon).", "NumPy and SciPy, dipolar sum over the spin density: 5 s on 4 vCPUs (Intel Xeon).", "r²SCAN single point with force-theorem magnetic anisotropy, continued from the converged state, 2 runs (8 atoms, 512 k-points, spin-polarised): 2.7 min and 8.8 min (4,096-point k-mesh for the non-self-consistent bands) on 4 vCPUs (Intel Xeon).", "Together these used 50 vCPU-minutes."]}}